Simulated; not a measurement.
{"formula": "K2Cd2O3", "space_group": "P2_1/c", "property": "electric field gradients and quadrupole couplings", "method": {"name": "r²SCAN", "program": "dft", "known_error": "In our tests on 74 crystals, 83 quadrupole couplings of various elements lay typically 10% from the measured ones, and within 25% four times in five, though small ones can be far off."}, "notes": ["The gradients are for atoms at rest. Vzz is the tensor's principal value of largest size. A coupling is the size of eQVzz/h, for the isotope's tabulated quadrupole moment Q (Stone, IAEA, INDC(NDS)-0833, 2021). A site's number counts its element's sites in the structure's order.", "The remaining notes are on the crystal's structure and ground state.", "The gap of an oxide of Zn, Cd, In or tetravalent Sn in r²SCAN is often half the real one."], "structure": {"cell": {"a": 6.423, "b": 6.629, "c": 6.768, "beta": 117.88}, "sites": [["K", "4e", 0.1596, 0.1546, 0.4118], ["Cd", "4e", 0.3386, 0.6262, 0.5773], ["O", "2a", 0, 0, 0], ["O", "4e", 0.3704, 0.5986, 0.2626]], "relaxed_in": "r²SCAN", "starting_structure": "a measured one from the Crystallography Open Database"}, "values": {"sites": {"K": {"Vzz_1e21_V_per_m2": 3.54, "asymmetry": 0.36, "Vzz_axis": "at 86° to its shortest bond (to O)", "isotope": "39K", "quadrupole_coupling_size_MHz": 5.16, "highest_NQR_line_MHz": 2.63}, "Cd": {"Vzz_1e21_V_per_m2": 9.27, "asymmetry": 0.47}, "O1": {"Vzz_1e21_V_per_m2": 9.89, "asymmetry": 0.06, "isotope": "17O", "quadrupole_coupling_size_MHz": 6.12, "highest_NQR_line_MHz": 1.84}, "O2": {"Vzz_1e21_V_per_m2": -5.36, "asymmetry": 0.75, "isotope": "17O", "quadrupole_coupling_size_MHz": 3.32, "highest_NQR_line_MHz": 0.914}}}, "ground_state": {"method": "r²SCAN", "program": "dft", "energy_above_hull_meV_per_atom": 0, "magnetic_order": "none"}, "run_times": {"this_property": ["r²SCAN single point with electric field gradients (14 atoms, 144 k-points): 21 s on 4 vCPUs (AMD EPYC)."]}}